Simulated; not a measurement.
{"formula": "CaMn2O4", "space_group": "Pbcm", "property": "relaxed structure and ground state", "method": {"name": "revPBE", "program": "dft", "in_general": "The crystal is relaxed with density functional theory in a plane-wave PAW code, using revPBE, a GGA functional, with spin. DFT starts from a learned potential's guess (PET-MAD or PET-OMat) where that lies near the starting structure, and from the starting structure too where the guess goes far. A few collinear magnetic orders are tried wherever a moment survives, and the relaxation keeps the starting symmetry unless such an order lowers it. All this is at 0 K, for perfectly ordered crystals, without zero-point energy, spin–orbit coupling, a Hubbard U or long-range dispersion forces."}, "structure": {"cell": {"a": 3.304, "b": 10.221, "c": 9.755}, "sites": [["Ca", "4d", 0.1376, 0.1502, 0.25], ["Mn", "8e", 0.3383, 0.6152, 0.5673], ["O", "4c", 0.0315, 0.25, 0], ["O", "4d", 0.3456, 0.8173, 0.25], ["O", "8e", 0.3405, 0.5347, 0.1085]], "relaxed_in": "revPBE", "starting_structure": "a measured one from the Crystallography Open Database", "before_relaxation": {"space_group": "Pbcm", "cell": {"a": 3.149, "b": 9.98, "c": 9.66}, "sites": [["Ca", "4d", 0.185, 0.15, 0.25], ["Mn", "8e", 0.292, 0.613, 0.567], ["O", "4c", 0.099, 0.25, 0], ["O", "4d", 0.31, 0.814, 0.25], ["O", "8e", 0.295, 0.5263, 0.1085]]}}, "values": {"volume_Å3_per_atom": 11.77, "density_g_per_cm3": 4.31, "formation_energy_eV_per_atom": -1.989, "band_gap_eV": 2.06, "least_direct_gap_eV": 2.06, "magnetic_order": "antiferromagnetic", "net_spin_moment_μB_per_formula_unit": 0.0, "largest_atomic_spin_moment_μB": 3.05}, "measured": ["Measured at 280 K: a = 3.149 Å, b = 9.980 Å and c = 9.660 Å (Zouari et al., Journal of Alloys and Compounds, 2003; COD 9012372). The relaxed volume is 8.5% larger. In the measured cell, the relaxed fractional coordinates put every atom within 0.22 Å of its measured place."], "notes_on_the_results": {"notes": ["Relaxed CaMn₂O₄: space group Pbcm, 28 atoms in the primitive cell, 11.77 Å³ per atom, 4.31 g/cm³", "Neighbours: Ca has 8 O at 2.34 to 2.67 Å. Mn has 6 O (4 at 1.90 to 1.96 and 2 at 2.58 to 2.75 Å). O1 has 4 Mn (2 at 1.96 and 2 at 2.58 Å, the nearest two 103° apart) and 2 Ca at 2.67 Å. O2 has 2 Mn at 1.91 Å (138° apart) and 2 Ca at 2.34 and 2.42 Å. O3 has 3 Mn (1 at 1.90, 1 at 1.91 and 1 at 2.75 Å, the nearest two 99° apart) and 2 Ca at 2.41 and 2.50 Å. The shortest Mn–Mn distance is 2.90 Å, Ca–Ca 3.30 Å and Ca–Mn 3.31 Å.", "Formation energy: −1.989 eV per atom, from fcc Ca (space group Fm-3m), α-Mn (space group I-43m, taken as ferrimagnetic, unlike the real metal) and O₂ molecules.", "Magnetism: antiferromagnetic, with no net moment. Spins are opposed in all of the Mn–Mn pairs at 2.90 Å and in all at 3.05 Å. The moments within atomic spheres, whose radii are about 0.4 of each atom's shortest bond and so grow with it, are Mn ±3.05 μB.", "This is the lowest state found from 38 collinear starts. On the structure relaxed from parallel spins, rougher runs with fewer k-points give the states these energies in meV per Mn, by the share of Mn–Mn pairs that are opposed: this order (all at 2.91 Å, all at 3.16 Å, all at 3.28 Å and all at 3.54 Å), −86; all at 2.91 Å, all at 3.16 Å, all at 3.28 Å and none at 3.54 Å, −67; all at 2.91 Å, none at 3.16 Å, none at 3.28 Å and all at 3.54 Å, −66; all at 2.91 Å, none at 3.16 Å, all at 3.28 Å and all at 3.54 Å, −62; parallel, 0. With each relaxed and with the full k-points, this state lies 96 meV per Mn below parallel spins. The list leaves out further states, from −62 up.", "Band gap (revPBE): 2.06 eV, direct. That is in the zone of the magnetic cell, which is twice as large as the crystal's primitive cell and folds its bands."]}, "run_times": {"this_calculation": ["The learned potential PET-OMat, first guess at the structure, which DFT may not use (28 atoms): 10 s on 4 vCPUs (AMD EPYC).", "revPBE single point, 40 runs (spin-polarised): from 13 s to 27 s (both of those: 28 atoms, 20 k-points, light settings) on 4 vCPUs (AMD EPYC), summing to 15 min.", "revPBE single point, 2 runs (spin-polarised): 21 s (28 atoms, 126 k-points) and 69 s (56 atoms, 60 k-points) on 16 vCPUs (Intel Xeon).", "revPBE relaxation, 2 runs (spin-polarised): 29 s (28 atoms, 81 k-points, 8 steps) and 60 s (56 atoms, 16 k-points, 7 steps) on 16 vCPUs.", "revPBE single point with band energies, 2 runs (56 atoms, 60 k-points, spin-polarised): 57 s (bands at 4 k-points) and 3.0 min (bands at 54 k-points) on 16 vCPUs.", "Together these used 2.9 vCPU-hours."]}}